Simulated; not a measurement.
{"formula": "EuSnI4", "space_group": "P2/m", "property": "orbital make-up of the electronic states", "method": {"name": "r²SCAN+rVV10, with Löwdin's projections of the states", "program": "our DFT code", "known_error": "In our tests on 61 crystals, our DFT code and VASP agreed within 0.05 eV on a centre and 1 point on a share nine times in ten, but another choice of orbitals often changes a share by 10 to 60% of itself, and typically moves a centre by 0.1 eV, or by 0.3 for an early metal's d and 0.7 for a metal's p."}, "notes": ["Our DFT code projects the states on free atoms' orbitals, made orthogonal by Löwdin's method, and our own script averages over energy, so counts and shares are approximate.", "A shell's centre is the mean energy of the middle 80% of its filled states, over all its element's atoms, and its marks are the means around their 10% and 90% points. Its count includes its share of the bonds, so a formally empty shell has one too.", "Energies are from the valence-band top, and states are counted down to −12 eV, or −17 for Eu 5d, Sn 5s, Sn 5p and I 5p. A shell may have gaps between its marks, so its centre is a mean and needn't be a level. Weight in a distant band can pull a mark far out, and the centre too.", "The shares of the highest filled and the lowest empty state are means over any states that are degenerate with them. Those within 0.3 eV can differ, since a flatter band nearby can outweigh that state.", "The rest of the states lies in shells that aren't named, such as most elements' outer s, or in no orbital, as between the atoms. Most metals' empty p shells aren't projected on, so their neighbours' counts and shares take in part of that weight.", "The d shell of Eu is wide enough to take in part of the neighbours' states, so its weight in the filled states can be too high.", "These states are calculated without spin–orbit coupling, which would split Eu 4f, I 5p and Sn 5p.", "The remaining notes are on the crystal's structure and ground state.", "r²SCAN can make the volume of a compound of divalent Eu 5% too small.", "r²SCAN puts europium's filled 4f states too high, so the real gap may be much wider than r²SCAN's.", "With spin–orbit coupling a gap in r²SCAN+rVV10 is usually too narrow, so it needn't be nearer the real one than the gap without.", "r²SCAN+rVV10 can choose the wrong magnetic order, or give one to a crystal that really has none."], "caution": "The crystal's structure or ground state is in some doubt; see the notes after the results.", "structure": {"cell": {"a": 6.978, "b": 4.557, "c": 7.949, "beta": 90.3}, "sites": [["Eu", "1a", 0, 0, 0], ["Sn", "1f", 0, 0.5, 0.5], ["I", "2m", 0.26, 0, 0.337], ["I", "2n", 0.2631, 0.5, 0.8296]], "relaxed_in": "r²SCAN+rVV10", "starting_structure": "a calculated one from the Alexandria database"}, "values": {"filled_shells": {"Eu 5d": {"electrons_per_atom": 1.3, "centre_eV": null, "lower_mark_eV": null, "upper_mark_eV": -2.8}, "Eu 4f": {"electrons_per_atom": 7.0, "centre_eV": -0.09, "lower_mark_eV": -0.1, "upper_mark_eV": 0.0}, "Sn 5s": {"electrons_per_atom": 2.0, "centre_eV": -7.03, "lower_mark_eV": -9.2, "upper_mark_eV": -2.1}, "Sn 5p": {"electrons_per_atom": 1.6, "centre_eV": null, "lower_mark_eV": null, "upper_mark_eV": -3.8}, "I 5p": {"electrons_per_atom": 5.2, "centre_eV": -3.78, "lower_mark_eV": -4.9, "upper_mark_eV": -2.8}}, "shares_within_0.3_eV_of_the_valence_band_top_percent": {"Eu 4f": 99, "I 5p": 1}, "shares_within_0.3_eV_of_the_conduction_band_bottom_percent": {"Sn 5p": 71, "I 5p": 15, "Eu 5d": 2, "Eu 4f": 1, "the rest": 12}, "shares_of_the_highest_filled_state_percent": {"Eu 4f": 97, "I 5p": 3}, "shares_of_the_lowest_empty_state_percent": {"Sn 5p": 74, "I 5p": 13, "Eu 4f": 1, "the rest": 12}, "other_spins_edge_below_the_valence_band_top_eV": 1.9, "other_spins_edge_above_the_conduction_band_bottom_eV": 0.04, "top_and_bottom_have_opposite_spins": true}, "ground_state": {"method": "r²SCAN+rVV10", "program": "our DFT code", "energy_above_hull_meV_per_atom": 5, "magnetic_order": "ferromagnetic", "kind_of_order_is_decided_in_this_method": false}, "notes_on_the_results": {"notes": ["Part of Eu 5d lies far down, among the s bands, which pull its lower mark down to −13.9 eV, and can pull its centre too, which comes out at −5.59 eV, so neither is given as a value.", "Part of Sn 5p lies far down, among the s bands, which pull its lower mark down to −12.4 eV, and can pull its centre too, which comes out at −5.25 eV, so neither is given as a value.", "The remaining notes are on the crystal's structure and ground state.", "The magnetic order is undecided, since the lowest states are too close to rank with confidence."]}, "run_times": {"this_property": ["Our DFT code, r²SCAN+rVV10 single point with density of states (6 atoms, 140 k-points, 672-point k-mesh for the density of states, spin-polarised): 46 s on 16 vCPUs (AMD EPYC)."]}}